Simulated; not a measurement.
{"formula": "MgZrTa", "space_group": "Cmme", "property": "Bader charges", "method": {"name": "r²SCAN, with Bader's analysis of the density", "program": "our DFT code", "known_error": "In our tests on over 100 crystals, our DFT code's and VASP's mean charges of an element differed by 0.01 e in the median, and by about 0.3 e at most, in perchlorates, where our DFT code's match a calculation with all the electrons."}, "notes": ["A Bader charge is not an oxidation state: in a salt it's usually smaller, and in an alloy it also counts how the atoms share the space.", "Our own script averages the atoms' charges, and gives any maximum of the density on a bond between two like atoms of a non-metal or metalloid to those atoms.", "Electrons between the atoms, as in an electride, count as an atom's unless the density has a maximum there.", "The values leave out spin–orbit coupling."], "values": {"mean_charges_e": {"Mg": 0.36, "Zr": -0.04, "Ta": -0.3}, "mean_basin_volumes_Å3": {"Mg": 17.9, "Zr": 24.2, "Ta": 20.4}, "electrons_outside_the_atoms_per_formula_unit": 0.02}, "structure": {"cell": {"a": 3.527, "b": 4.838, "c": 14.689}, "sites": [["Mg", "4g", 0, 0.25, 0.0869], ["Zr", "4g", 0, 0.25, 0.7312], ["Ta", "4g", 0, 0.25, 0.4269]], "relaxed_in": "r²SCAN", "starting_structure": "a calculated one from the Alexandria database"}, "ground_state": {"method": "r²SCAN", "program": "our DFT code", "energy_above_hull_meV_per_atom": 78, "magnetic_order": "none"}, "notes_on_the_results": {"notes": ["The density has maxima away from the nuclei, whose 0.02 electrons per formula unit belong to no atom."]}, "run_times": {"this_property": ["Our DFT code, r²SCAN single point with Bader charges (6 atoms, 864 k-points): 44 s on 4 vCPUs (Intel Xeon)."]}}